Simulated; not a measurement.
{"formula": "AgAuCl4", "space_group": "C2/c", "property": "lattice thermal conductivity", "of": {"temperature_K": 600}, "method": {"name": "the phonons' Boltzmann equation with three-phonon, four-phonon and isotope scattering, and wave-like tunnelling between branches, on forces from r²SCAN+rVV10", "program": "The DFT code, phono3py 4.13 and FourPhonon 1.3, with our own scripts for the force constants", "known_error": "In our tests near 300 K, some in PBEsol, crystals that were too anharmonic for this method or had imaginary modes came out at 0.3 to 4 times the measured value."}, "notes": ["Wavevectors q are in the reciprocal axes of the conventional cell.", "The values leave out spin–orbit coupling.", "The remaining notes are on the crystal's structure and ground state.", "r²SCAN+rVV10 puts Cu's and Ag's filled d levels too high, so such a compound's gap is typically 1 to 2 eV too narrow, and can close."], "caution": "Some of these results are doubtful; see the notes after them.", "values": {"conductivity_W_per_m_K": null}, "structure": {"cell": {"a": 12.405, "b": 4.024, "c": 13.041, "beta": 117.84}, "sites": [["Ag", "4e", 0, 0.4836, 0.25], ["Au", "4a", 0, 0, 0], ["Cl", "8f", 0.1206, 0.016, 0.4087], ["Cl", "8f", 0.1404, 0.3197, 0.6502]], "relaxed_in": "r²SCAN+rVV10", "starting_structure": "a measured one from the Crystallography Open Database"}, "ground_state": {"method": "r²SCAN+rVV10", "program": "dft", "energy_above_hull_meV_per_atom": 0, "magnetic_order": "none"}, "notes_on_the_results": {"notes": ["The conductivity isn't settled, since at 600 K the calculated widths of its phonons are on average 32.0% of their frequencies, counting none as over 100%, and we trust this perturbation theory only up to 8%. Without four-phonon scattering, whose calculated rates are unsure once they are so high, the mean width would be 18.2%. The fitted force constants give no imaginary phonon.", "Much of the heat would pass by tunnelling between modes, which this method overestimates in a crystal of weakly bound layers, chains or molecules. The solution itself came to 0.34 W/(m K), as a mean over directions. That and the figures below may be far off, and count as no values. In our tests, crystals that were too anharmonic mostly came out at 0.4 to 0.9 times their measured conductivities, but CuI at 4 times. The force constants were fitted to the forces in 118 randomly displaced supercells, with Born charges found by perturbation theory with r²SCAN.", "By direction, the solution came to 0.37 W/(m K) along a, 0.25 along b and 0.45 along c, and its principal values are 0.25, 0.31 and 0.46. The lowest lies along b. The lowest isn't settled, since much of it is tunnelling between modes, which this method overestimates across weakly bound layers or chains.", "The heat capacity is 1.70 MJ/(m³ K). In displacements as large as classical thermal motion's, the cubic forces are 29% of the harmonic ones. The strongest bonds set that figure, which says little of a loosely held atom. Over all the modes, most of which carry little heat, the phonons' widths are on average 32.0% of their frequencies, and would be 18.2% without four-phonon scattering. Four-phonon collisions make 41% of the scattering of those that carry the heat.", "Half of the heat is carried by phonons below 20 cm⁻¹, and nine tenths below 73, in a spectrum that reaches 349 and whose widest gap runs from 203 to 300. Half is carried by free paths of over 1.5 nm, in modes that hold 1.1% of the heat capacity. Half is carried by phonons that are faster than 1.2 km/s, and half by those that live longer than 1.3 ps. These medians follow whichever modes still carry the heat, so more scattering can raise them.", "By frequency, in steps of 20 cm⁻¹ from zero, the shares of the heat are 50, 20, 13, 8, 2, 1 and 1%, with 4% above 140. By branch, counted from the lowest at each wavevector, the first 6 carry 23, 21, 17, 7, 3 and 4%, and the other 30 together 25%.", "These are the 8 modes with the largest shares of the heat on this mesh of 750 wavevectors, each with its number of equivalent wavevectors, its frequency, speed and lifetime, and their joint share: branch 2 at q = (0, 1/15, 1/5), ×4, 10 cm⁻¹, 1.6 km/s, 9.1 ps, 3.1%; branch 3 at q = (0, 0, 1/5), ×2, 14 cm⁻¹, 2.4 km/s, 6.3 ps, 2.6%; branch 2 at q = (1/5, 1/15, 0), ×4, 10 cm⁻¹, 1.6 km/s, 6.9 ps, 2.2%; branch 3 at q = (0, 1/15, 0), ×2, 13 cm⁻¹, 2.3 km/s, 5.3 ps, 2.0%; branch 1 at q = (1/5, 1/15, 0), ×4, 7 cm⁻¹, 1.2 km/s, 12 ps, 1.9%; branch 1 at q = (1/5, 1/15, −1/5), ×4, 10 cm⁻¹, 1.5 km/s, 6.7 ps, 1.9%; branch 1 at q = (0, 0, 1/5), ×2, 8 cm⁻¹, 1.3 km/s, 15 ps, 1.9%; branch 3 at q = (1/5, 0, 0), ×2, 13 cm⁻¹, 2.1 km/s, 5.7 ps, 1.8%. The modes nearest Γ also stand for the longer waves that the mesh misses, so their shares, and those of the lowest frequencies, depend on the mesh. The four-phonon rates are sampled at random, so the lifetime and share of a mode that is scattered mostly that way can be far off.", "It would be 22% higher without four-phonon scattering, the same with one isotope of each element, and the same by relaxation times. Tunnelling between modes gives 72% of it, or 0.24 W/(m K), which is left out of the shares of the heat above. Our own correction for the longest sound waves, which phono3py's mesh samples poorly, gives 4% of the conductivity. In grains of 100 nm, whose walls scatter every phonon, it is 0.33 W/(m K), or 97% as much. That includes 0.24 W/(m K) of tunnelling, which was calculated again with the walls' scattering added to the modes' widths. Of the heat in those grains, tunnelling aside, half is carried below 21 cm⁻¹ and nine tenths below 75, and the lowest three branches carry 59%. Tunnelling isn't calculated again for the mean values without four-phonon scattering and with one isotope of each element, but is held at 0.24 W/(m K).", "By the fitted force constants, the lowest optical mode at Γ is 27 cm⁻¹, moving the atoms mostly along a, with 87% of its kinetic energy on Ag and 13% on Cl; and the lowest mode of the waves that double the cell, at q = (1/2, 1/2, 1/2), is 13 cm⁻¹, moving the atoms mostly along a, with 63% of its kinetic energy on Ag, 19% on Au and 18% on Cl. Under 40 cm⁻¹ the fit can be off by tens of cm⁻¹, and can hide a weak instability. A mode can be low because its atoms are heavy, so these shares needn't show which atom is held most loosely.", "At 600 K its phonons are strongly damped. Heat then also shifts their frequencies, which is left out, and can change the value by a third or more.", "In its harmonic spectrum, by frozen waves, a mode at Γ or on the zone's boundary is too soft, beside the calculation's noise, to be sure of its frequency or that it's real."]}, "run_times": {"this_property": ["Drawing of randomly displaced supercells: 2 s on 4 vCPUs (AMD EPYC).", "r²SCAN+rVV10 single point, 122 runs: from 7 s (36 atoms, 2×2×2 k-mesh) to 30 s (60 atoms, 16 k-points) on 16 vCPUs, summing to 30 min.", "r²SCAN DFPT permittivity and Born charges with their ground state (12 atoms, 162 k-points, further k-points of its own for the field's response): 59 s on 16 vCPUs (AMD EPYC).", "phono3py and FourPhonon, phonon Boltzmann transport with three-phonon scattering and randomly sampled four-phonon processes, after a fit of force constants to given forces (12 atoms, 750 three-phonon q-points): 8.8 min on 16 vCPUs (AMD EPYC).", "Together these used 11 vCPU-hours."]}}